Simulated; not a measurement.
{"molecule": "P(tBu)", "what": "The cross section and rate for the ionisation of (tert-butyl)phosphorus by electrons, with its polarisability, in the gas", "formula": "C4H9P", "ligands": {"tBu": "tert-butyl"}, "about": "Each species is calculated as one molecule in vacuum, in its lowest form found. Molecules are chosen to fill series, and some have never been made.", "series": ["The ions of M(tBu), in the gas", "The ions of PX, in the gas", "The ions of PHₙ(tBu), in the gas"], "method": {"structure": "The lowest form found of the neutral, a triplet, from starts that the learned potential OrbMol-v2 proposed. It was relaxed in ωB97X-D3(BJ), in PySCF.", "cross_section": "The binary-encounter-Bethe (BEB) model of Kim and Rudd (Phys. Rev. A 50, 3954), a formula with no fitted constant, on the binding and kinetic energies of Hartree–Fock orbitals from PySCF 2.15.1. Those are in def2-TZVP. The level with the largest share (96%) of the orbital that ωB97X-D3(BJ)'s ion lacks is moved to ωB97M-V's vertical ionisation energy, as is any that lies above that, and the others keep Hartree–Fock's energies, which are often too deep. The rates depend strongly on those levels, so they're rougher than the peak. It's the total over all the ions that a collision gives, but leaves out excitation followed by autoionisation. Orbitals of like energies are listed together. Atoms beyond Ne have that basis uncontracted, and SBKJC core potentials, after Huo and Kim (Chem. Phys. Lett. 319, 576). Ionisation from those cores is left out.", "on_G₀W₀'s_levels": "The same sum, on ωB97X-D3(BJ)'s orbitals in that basis, with their binding energies from PySCF's G₀W₀ (density-fitted, by analytic continuation), and with no level moved. Each estimates a band of the photoelectron spectrum, without spin–orbit coupling, though beyond about 20 eV a real band often breaks up into satellites. Levels that DFT puts deeper than 40 eV only keep DFT's energies, and are marked so. A level's make-up is Löwdin's, in the free atoms' orbitals. Each spin has levels of its own, which only roughly stand for the ion's multiplets.", "dipole_and_polarisability": "ωB97M-V without its VV10 term, in PySCF, with all electrons in x2c-TZVPPall and diffuse functions. The polarisability is the electronic part alone, from the dipole in small static fields."}, "checks_against_measurements": ["On 13 measured peak cross sections of main-group molecules (etchants, CO2 and halides of Si, Ga, Ge and Sn), BEB on Hartree–Fock's levels is off by a mean of 1.54 Å² (20.6%), and it misses the limits that were set beforehand (20% in values, 50% in their differences, and 85% of those with the right sign). Its mean signed error is -9.8%, and its largest is 3.71 Å². Its differences between related molecules are 38% off, and 10 of the 11 that are clearly not zero have the right sign. On those 13, BEB on G₀W₀'s levels is off by 22.7%, and misses the limits too. On 7 more (alcohols, oxides of nitrogen and C2H2), which are too few to judge, the two are off by 12.5% and 20.6%, or 16.1% and 19.5% with a rough value for SiMe4.", "The rates, and the cross sections away from the peak, aren't checked.", "On 240 measured photoelectron bands up to 20 eV, of 50 small closed-shell molecules with no metal (matched in order), G₀W₀ is off by a mean of 0.24 eV (1.6%) and at most 1.0 eV, which passes the limit of 3% that was set beforehand. On 58 measured first bands of closed shells, many with heavy atoms, G₀W₀ is off by a mean of 0.15 eV (1.3%) and at most 0.5 eV, which passes the limit of 3% that was set beforehand. Radicals' aren't checked.", "On 16 measured polarisabilities (of hydrides, halides, three metallocenes and OsO4), ωB97M-V is off by a mean of 0.31 Å³ (3.6%), which passes the limit of 6% that was set beforehand, as do its trends. It had no case like this one, so this counts as unchecked."], "vertical_ionisation_energy_eV": {"ωB97M-V": 8.53, "PBE0-D3(BJ)": 8.7, "r²SCAN-D4": 8.75, "B2GP-PLYP-D3(BJ)": 8.64, "CCSD(T)": 8.73}, "Hartree–Fock_orbitals_[binding_eV,kinetic_eV,electrons]": [[9.6, 18.3, 2, "moved to the ionisation energy"], [10.3, 24.1, 1], [10.9, 26.9, 1], [13.0, 33.4, 4], [14.2, 28.4, 2], [14.8, 20.5, 1], [14.9, 26.4, 4], [16.2, 22.5, 1], [16.4, 25.8, 4], [18.0, 23.9, 1], [19.4, 30.0, 1], [21.4, 29.4, 1], [23.1, 19.1, 1], [25.5, 34.6, 4], [29.9, 33.2, 2], [305.6, 435.9, 8]], "BEB_cross_section_Å²": {"10 eV": 0.397, "12 eV": 1.1, "15 eV": 2.45, "20 eV": 5.67, "30 eV": 10.3, "50 eV": 13.8, "70 eV": 14.4, "100 eV": 13.8, "200 eV": 10.7, "500 eV": 6.12, "1000 eV": 3.68}, "its_peak": {"eV": 69, "Å²": 14.4}, "BEB_rate_coefficient_for_Maxwellian_electrons_m³_per_s": {"kT = 2 eV": {"value": 5.7e-16, "with_the_methods'_highest_and_lowest_ionisation_energies": [5.1e-16, 5.7e-16]}, "kT = 3 eV": {"value": 3.8e-15, "with_the_methods'_highest_and_lowest_ionisation_energies": [3.5e-15, 3.8e-15]}, "kT = 5 eV": {"value": 2.2e-14, "with_the_methods'_highest_and_lowest_ionisation_energies": [2.1e-14, 2.2e-14]}, "kT = 10 eV": {"value": 1.1e-13, "with_the_methods'_highest_and_lowest_ionisation_energies": [1e-13, 1.1e-13]}}, "on_G₀W₀'s_levels": {"G₀W₀_levels_[binding_eV,kinetic_eV,electrons,make-up]": [[8.9, 18.3, 2, "93% P 3p"], [10.0, 26.1, 1, "41% P 3p, 36% C 2p"], [10.5, 27.4, 1, "40% C 2p, 39% P 3p"], [12.2, 34.1, 4, "73% C 2p, 24% H 1s"], [13.4, 29.1, 2, "57% C 2p, 42% H 1s"], [14.0, 26.9, 4, "60% C 2p, 36% H 1s"], [14.3, 21.0, 1, "38% P 3s, 31% C 2p"], [15.1, 22.5, 1, "44% C 2p, 25% H 1s"], [15.4, 26.4, 4, "68% C 2p, 26% H 1s"], [16.8, 26.3, 1, "54% C 2p"], [17.4, 30.6, 1, "40% C 2p, 22% H 1s"], [19.3, 26.5, 1, "36% C 2p, 22% C 2s"], [20.0, 20.0, 1, "44% P 3s, 30% C 2p"], [22.5, 35.5, 4, "48% C 2s, 33% H 1s"], [25.7, 33.8, 2, "64% C 2s"], [279.7, 435.5, 8, "99% C 1s", "DFT's"]], "BEB_cross_section_Å²": {"10 eV": 0.261, "12 eV": 0.983, "15 eV": 2.67, "20 eV": 6.33, "30 eV": 11.4, "50 eV": 15.2, "70 eV": 15.7, "100 eV": 14.9, "200 eV": 11.5, "500 eV": 6.56, "1000 eV": 3.93}, "its_peak": {"eV": 68, "Å²": 15.7}, "BEB_rate_coefficient_for_Maxwellian_electrons_m³_per_s": {"kT = 2 eV": 5.3e-16, "kT = 3 eV": 3.9e-15, "kT = 5 eV": 2.3e-14, "kT = 10 eV": 1.2e-13}, "agreement": "Its first level, at 8.92 eV, is 4% above ωB97M-V's vertical ionisation energy without its spin–orbit shift. Its peak is 9% above that on Hartree–Fock's levels, and its rate at kT = 3 eV is 2% above theirs."}, "in_ωB97M-V": {"dipole_moment_D": 1.45, "mean_polarisability_Å³": 11.7}, "atoms_in_ωB97X-D3(BJ)_Å": "P 0.000 0.000 0.000; C -1.351 2.397 0.278; C -1.142 1.060 1.007; C -2.485 0.330 1.168; C -0.506 1.304 2.386; H -1.800 2.246 -0.717; H -2.029 3.045 0.862; H -0.400 2.936 0.144; H -2.359 -0.636 1.682; H -3.181 0.945 1.765; H -2.957 0.136 0.191; H -0.339 0.358 2.925; H 0.463 1.820 2.295; H -1.170 1.935 3.003", "run_times": ["ωB97X-D3(BJ) relaxations of a neutral species, with its vibrations, and its single points in four functionals and with spin–orbit coupling, and its ions at that structure, its Hartree–Fock orbitals and its dipole in small fields, in PySCF (14 atoms): 555 s on 4 vCPUs (AMD EPYC).", "ωB97X-D3(BJ) single points of a neutral and its cation, with the neutral's Hartree–Fock orbitals and G0W0 levels, in PySCF (14 atoms): 102 s on 4 vCPUs (AMD EPYC)."]}